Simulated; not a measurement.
{"formula": "Na2Mo3Te3O16", "space_group": "C2", "property": "large polarons", "method": {"name": "r²SCAN, by Fröhlich's model and Feynman's solution of it, from the band masses, the Born charges and the vibrations at Γ", "program": "dft", "known_error": "In our tests on six simple semiconductors and halides, the electrons' coupling lay within 20% of the value that follows from measurements in five (listed by Devreese, arXiv:cond-mat/0004497) and was half of it in CuCl (whose measured phonon we took from memory), and holes, edges of d or f bands and compounds of Pb, Bi or Po weren't tested."}, "notes": ["Spin–orbit coupling is left out. Where an edge is made of the levels of Te, other than s levels, it can change that carrier's mass severalfold, and the other values change with the mass.", "Masses are in electron masses, at the polar phonons' energy from each band edge, and α is the Fröhlich coupling. The model leaves out short-range forces, which can trap a carrier whatever its α.", "Here k is in the reciprocal vectors of the cell that is given.", "The remaining notes are on the crystal's structure and ground state.", "The gap in r²SCAN is typically 20 to 30% too narrow, by our tests."], "caution": "Some of these results are doubtful; see the notes after them.", "values": {"electron_frohlich_coupling": null, "electron_polaron_binding_meV": null, "electron_polaron_mass_m_e": null, "hole_frohlich_coupling": null, "hole_polaron_binding_meV": null, "hole_polaron_mass_m_e": null, "mean_longitudinal_polar_phonon_meV": null}, "structure": {"cell": {"a": 10.382, "b": 11.29, "c": 7.301, "beta": 127.9}, "sites": [["Na", "2a", 0, 0, 0], ["Na", "2b", 0, 0.3991, 0.5], ["Mo", "2a", 0, 0.4961, 0], ["Mo", "4c", 0.227, 0.6572, 0.4795], ["Te", "2b", 0, 0.9078, 0.5], ["Te", "4c", 0.2194, 0.7454, 1.0005], ["O", "4c", 0.0274, 0.6504, 0.8388], ["O", "4c", 0.0529, 0.4028, 0.8673], ["O", "4c", 0.0629, 0.1595, 0.3244], ["O", "4c", 0.0977, 0.8863, 0.8427], ["O", "4c", 0.1622, 0.794, 0.5693], ["O", "4c", 0.1871, 0.5541, 0.6126], ["O", "4c", 0.2153, 0.5432, 0.2643], ["O", "4c", 0.2416, 0.7848, 0.2656]], "relaxed_in": "r²SCAN", "starting_structure": "a measured one from the Crystallography Open Database"}, "ground_state": {"method": "r²SCAN", "program": "dft", "energy_above_hull_meV_per_atom": 9, "magnetic_order": "none"}, "notes_on_the_results": {"notes": ["A polar vibration is so soft that the coupling depends on small errors in the forces. The lowest polar one lies at 15 cm⁻¹, and its kinetic energy is 80% Na and 11% O. Adding (2.5 meV)² to the square of each vibration's energy changes the coupling by more than our limit of 8%.", "ε∞ is 4.19 and ε₀ is too large to be sure of, and 1/ε∞ − 1/ε₀, as a mean over directions, is 0.203. The longitudinal polar modes that screen most lie between 4 and 113 meV. One mean stands for them only roughly. Of all this, only ε∞ counts as a value.", "Electrons, at a point near k = (0.39, 0, −0.02): the conductivity mass is 6.8, and α uses ⟨√m⟩² = 7.4. Summed over the polar modes, α is 14.61, and with a mean phonon of 29 meV the length √(ħ/2mω) is 4.2 Å. The polaron is bound by 736 meV, and its mass is 7300. With the band's anisotropy, the coupling is taken to add to the polaron's mass as α = 16.07 would in a round band. By direction and band, the masses run from about 4.6 to 15 or more, so one mass stands for them only roughly. The polaron's binding and mass are unsure, since so strongly coupled a carrier may well trap itself and hop, which a large polaron's model doesn't describe. None of these numbers for the electrons counts as a value, since they rest on that soft vibration, and since in r²SCAN another valley at a point near k = (0.4, 0.33, −0.41), or a flat stretch of the band, lies within 0.05 eV of their edge, and the model leaves that out.", "Holes, at the zone-boundary point k = (0, 0, 0.5): the conductivity mass is 1.5, and α uses ⟨√m⟩² = 1.7. Summed over the polar modes, α is 7.02, and with a mean phonon of 29 meV the length √(ħ/2mω) is 8.6 Å. The polaron is bound by 239 meV, and its mass is 85. With the band's anisotropy, the coupling is taken to add to the polaron's mass as α = 8.87 would in a round band. By direction and band, the masses run from about 0.77 to 5.7 or more, so one mass stands for them only roughly. The polaron's binding and mass are unsure, since so strongly coupled a carrier may well trap itself and hop, which a large polaron's model doesn't describe. None of these numbers for the holes counts as a value, since they rest on that soft vibration.", "The lowest vibration at Γ, at 15 cm⁻¹, is too near zero to tell whether the crystal would distort."]}, "run_times": {"this_property": ["r²SCAN DFPT Γ-point phonons, permittivity and Born charges with their ground state (24 atoms, 48 k-points, further k-points of its own for the field's response): 3.7 min on 16 vCPUs (Intel Xeon).", "r²SCAN single point with band energies, 4 runs (24 atoms, 32 k-points): from 15 s (bands at 30 k-points) to 65 s (bands at 105 k-points) on 16 vCPUs (Intel Xeon), summing to 2.7 min.", "r²SCAN single point with band energies, 2 runs (24 atoms, 32 k-points): 25 s (bands at 1 k-point) and 44 s (bands at 7 k-points) on 4 vCPUs (Intel Xeon).", "Together these used 1.8 vCPU-hours."]}}